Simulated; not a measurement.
{"formula": "Cs2RbMg2Br7", "space_group": "I4/mmm", "property": "refractive index and optical absorption", "method": {"name": "r²SCAN+rVV10 by independent particles, moved to HSE06's gap, without excitons, local fields, phonons or spin–orbit coupling", "program": "dft", "known_error": "In our tests on 54 crystals with direct gaps over 1.2 eV, it missed the refractive index measured below the gap by 3% on average, while Abbe numbers were about a quarter too high, and absorption near the edge was often only half the measured."}, "notes": ["The onsets rest on HSE06's gap, which is too narrow in such halides, and leave out excitons, which lower a real edge and so take back part of that error. In our tests on five, that gap lay from 1.5 eV under the measured edge of absorption to 0.3 above it.", "The remaining notes are on the crystal's structure and ground state.", "The gap of a halide in r²SCAN+rVV10 is typically 25 to 35% too narrow, by our tests."], "caution": "Some of these results are doubtful; see the notes after them.", "structure": {"cell": {"a": 5.327, "c": 28.028}, "sites": [["Cs", "4e", 0, 0, 0.1816], ["Rb", "2a", 0, 0, 0], ["Mg", "4e", 0, 0, 0.404], ["Br", "2b", 0, 0, 0.5], ["Br", "4e", 0, 0, 0.31], ["Br", "8g", 0, 0.5, 0.0916]], "relaxed_in": "r²SCAN+rVV10", "starting_structure": "a calculated one from the Alexandria database"}, "values": {"refractive_index_at_long_wavelengths": 1.76, "electronic_permittivity": 3.1, "refractive_index_at_589_nm": 1.79, "refractive_index_at_589_nm_by_polarisation": {"across c": 1.79, "along c": 1.8}, "birefringence_at_long_wavelengths": 0.003, "birefringence_at_589_nm": 0.003, "abbe_number": 35, "onset_of_direct_absorption_at_1_per_μm_eV": 4.84, "onset_above_band_gap_eV": 0.34, "onset_of_direct_absorption_at_10_per_μm_eV": 6.18, "direct_absorption_at_589_nm_per_μm": 0, "efficiency_of_an_ideal_solar_cell_0.5_μm_thick_by_direct_absorption_percent": 0.0}, "ground_state": {"method": "r²SCAN+rVV10", "program": "dft", "energy_above_hull_meV_per_atom": 27, "magnetic_order": "none"}, "notes_on_the_results": {"notes": ["Every transition is moved up by 0.42 eV, which makes the least direct gap 4.82 eV, as in HSE06. The band gap in HSE06 is 4.50 eV, and without phonons nothing is absorbed between the two.", "The transition across r²SCAN+rVV10's least direct gap, at Γ, is allowed: its Kane energy 2|p|²/m is 3.91 eV, as a mean over polarisations (5.9 across c and 0.00 along c). That is summed over the 2 transitions within about 0.03 eV of the lowest. Another strong transition lies only 0.04 eV higher, and isn't counted.", "The polarisations' onsets lie close together: their spread, from where one reaches 1 per μm to where all do, is 0.03 eV.", "Up to 12 eV, the mean ε₂, smoothed by 0.1 eV, has a peak of 5.6 at 8.6 eV.", "Spin–orbit coupling, which is left out, narrows the band gap by 0.09 eV, and may move the onsets by as much."]}, "run_times": {"this_property": ["HSE06 single point with band energies (12 atoms, 25 k-points, bands at 4 k-points): 17 s on 16 vCPUs (Intel Xeon).", "r²SCAN+rVV10 single point with independent-particle optics (12 atoms, 49 k-points, 117 bands, k·p interpolation between the k-points): 64 s on 4 vCPUs (Intel Xeon).", "r²SCAN+rVV10 single point with independent-particle optics (12 atoms, 49 k-points, 1 k-point for the optics, 33 empty bands): 36 s on 4 vCPUs (Intel Xeon).", "Together these used 11 vCPU-minutes."]}}